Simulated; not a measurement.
{"formula": "SrMg11Pt", "space_group": "C2/m", "property": "Bader charges", "method": {"name": "r²SCAN, with Bader's analysis of the density", "program": "our DFT code", "known_error": "In our tests on over 100 crystals, our DFT code's and VASP's mean charges of an element differed by 0.01 e in the median, and by about 0.3 e at most, in perchlorates, where our DFT code's match a calculation with all the electrons."}, "notes": ["A Bader charge is not an oxidation state: in a salt it's usually smaller, and in an alloy it also counts how the atoms share the space.", "Our own script averages the atoms' charges, and gives any maximum of the density on a bond between two like atoms of a non-metal or metalloid to those atoms.", "Electrons between the atoms, as in an electride, count as an atom's unless the density has a maximum there.", "The values leave out spin–orbit coupling."], "caution": "Some of these results are doubtful; see the notes after them.", "structure": {"cell": {"a": 5.733, "b": 14.449, "c": 7.731, "beta": 110.58}, "sites": [["Sr", "2a", 0, 0, 0], ["Mg", "2c", 0, 0, 0.5], ["Mg", "4e", 0.25, 0.25, 0], ["Mg", "8j", 0.0973, 0.3954, 0.2281], ["Mg", "8j", 0.1935, 0.1688, 0.3642], ["Pt", "2d", 0, 0.5, 0.5]], "relaxed_in": "r²SCAN", "starting_structure": "a calculated one from the Alexandria database"}, "values": {"mean_charges_e": {"Sr": 1.26, "Mg": null, "Pt": -6.26}, "mean_basin_volumes_Å3": {"Sr": 22.1, "Mg": 15.6, "Pt": 74.4}, "electrons_outside_the_atoms_per_formula_unit": null}, "ground_state": {"method": "r²SCAN", "program": "our DFT code", "energy_above_hull_meV_per_atom": 35, "magnetic_order": "none"}, "notes_on_the_results": {"notes": ["The density has maxima away from the nuclei, whose 3.11 electrons per formula unit belong to no atom.", "Some are so faint that a small change of the density could remove them. Mg has +0.74 e with them and about +0.45 without, so its charge is not settled.", "The basins leave out 10% of the cell, where the density is under 0.001 electrons per bohr³ or belongs to no atom."]}, "run_times": {"this_property": ["Our DFT code, r²SCAN single point with Bader charges (13 atoms, 375 k-points): 45 s on 16 vCPUs (AMD EPYC)."]}}